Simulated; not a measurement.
{"material": "amorphous As₄₆Si₂₁Se₃₃", "family": "infrared chalcogenide glasses", "design": {"base": "As", "second": "Si", "second_percent": 21, "third": "Se", "third_percent": 33, "fourth": null, "fourth_percent": 0}, "nominal_atomic_percent": {"As": 46.0, "Se": 33.0, "Si": 21.0}, "method": "One cell of this glass, which learned potentials quenched from the melt and DFT then relaxed. One cell's values scatter about the glass's. The melts were cooled under a load, which was chosen to bring six trial glasses near their measured densities. So fast a quench leaves more disorder than a real glass has, and the composition may really crystallise or unmix. VASP then calculated the cells in r²SCAN+rVV10 at one k-point, without spin. A learned potential proposes how the ions follow a strain or a field, and directions in which it slides are pinned. That can leave one cell's modulus a fifth too high. The moduli are Voigt's averages, an upper bound. Neighbours are counted within 0.4 Å of the sum of their covalent radii but not across four-membered rings, and their means are over the atoms. The mean bond length averages each kind of bond's median. The formation energy is from the elements' crystals and molecules, with no correction. The electrons' responses are plain r²SCAN's. The spectrum is of independent electrons on a finer mesh, with the empty bands raised by HSE06's shift. Tauc's line is fitted where α is 100,000 to 400,000 per cm. The index is at 1550 nm, from that spectrum alone. The index leaves out the defects' absorption, below the Tauc gap or under 0.25 eV in r²SCAN. A nearly gapless cell's index can be a fifth from the others'.", "check_against_measurements": {"summary": "Against measurements on chalcogenide films and glasses, this method's mean error, and its root-mean-square error in a change, were: density 3% low and 4% (32 cases, and 1 with no value); Young's modulus 14% low and 20% (32 cases); index 7% high and 11% (18 cases); dielectric constant κ 4% high and 24% (8 cases, and 2 with no value); Tauc gap 22% low and 29% (27 cases). Over amorphous materials of all sorts, they were 1% high and 2% for 50 bond lengths, and 1% high and 13% for 53 coordination numbers. Between like materials the Tauc gap did no better than predicting no change. There were too few cases to judge dielectric constant κ. No formation energy or thermal conductivity was compared.", "properties": {"density": {"bar": "met", "least_change_taken_as_resolved": "10%"}, "Young's modulus": {"bar": "missed, with an error in a change of 20%, against a bar of 13% and 44% for predicting no change", "least_change_taken_as_resolved": "22%"}, "refractive index": {"bar": "missed, with an error in a change of 11%, against a bar of 3.5% and 22% for predicting no change", "least_change_taken_as_resolved": "13%"}, "mean bond length": {"bar": "missed, with an error in a change of 2.7% among films, against a bar of 2% and 22% for predicting no change", "least_change_taken_as_resolved": "4%"}, "mean coordination number": {"bar": "missed, with an error in a change of 13% (15% among films), against a bar of 10% and 69% for predicting no change", "least_change_taken_as_resolved": "17%"}}, "failed": {"Tauc gap, between like materials": "an error in a change of 29%, against a bar of 9% and 24% for predicting no change"}}, "atoms_in_the_cell": {"As": 46, "Se": 33, "Si": 21}, "density_g_per_cm3": 3.945, "youngs_modulus_gpa": 20.115, "mean_coordination": 2.88, "mean_bond_length_angstrom": 2.388, "formation_energy_ev_per_atom": -0.128, "bulk_modulus_gpa": 14.985, "shear_modulus_gpa": 7.881, "failures": [], "structure_from_the_learned_potential": {"cubic_cell_side_angstrom": 14.047, "positions_angstrom": {"As": [[13.76, 9.265, 14.035], [1.791, 5.498, 8.862], [8.31, 1.906, 8.304], [0.51, 4.745, 4.763], [4.767, 11.599, 10.387], [6.572, 2.246, 1.83], [7.77, 1.463, 12.253], [12.535, 0.275, 12.144], [5.94, 4.372, 0.649], [3.225, 3.572, 8.513], [8.679, 4.063, 7.142], [6.787, 5.593, 2.663], [6.42, 11.877, 12.201], [9.561, 12.116, 7.513], [1.455, 7.117, 7.091], [10.434, 13.709, 13.34], [8.596, 2.596, 4.736], [13.887, 12.183, 11.878], [9.725, 12.436, 11.363], [6.413, 4.972, 6.732], [7.313, 7.226, 13.502], [8.27, 8.837, 7.114], [13.999, 10.019, 3.48], [12.232, 10.495, 12.575], [3.605, 9.852, 11.694], [5.375, 1.242, 6.274], [7.342, 4.882, 12.722], [7.821, 0.768, 6.141], [8.882, 10.303, 9.063], [12.286, 8.888, 1.981], [8.309, 10.924, 5.721], [1.794, 9.075, 10.214], [5.549, 4.201, 8.907], [5.267, 13.2, 13.914], [11.707, 11.364, 6.526], [12.293, 12.43, 3.418], [11.207, 13.928, 10.055], [9.76, 7.166, 0.084], [12.837, 10.296, 8.432], [5.885, 1.785, 8.653], [5.293, 3.414, 5.195], [2.618, 6.01, 5.208], [7.325, 0.357, 0.358], [13.291, 13.101, 1.236], [10.601, 10.648, 2.063], [7.61, 13.531, 10.792]], "Se": [[6.234, 11.414, 6.851], [0.385, 13.422, 8.324], [5.256, 8.101, 5.05], [4.298, 1.458, 2.218], [10.337, 5.935, 3.794], [5.571, 2.348, 11.904], [2.676, 4.867, 1.298], [4.005, 6.3, 11.925], [2.837, 10.47, 6.798], [10.538, 7.953, 6.951], [8.512, 5.514, 9.362], [0.097, 2.394, 10.031], [11.555, 1.295, 6.928], [9.873, 3.29, 1.052], [0.788, 2.016, 2.009], [0.026, 13.681, 4.73], [5.09, 7.904, 8.624], [7.251, 8.317, 11.348], [13.061, 5.315, 1.311], [4.817, 8.771, 1.165], [2.307, 1.814, 12.923], [0.207, 5.846, 11.826], [1.872, 8.584, 3.071], [2.515, 11.651, 0.901], [1.407, 2.66, 5.567], [11.055, 4.214, 11.822], [10.233, 13.671, 3.651], [12.176, 5.145, 8.48], [11.068, 7.788, 10.853], [4.441, 11.583, 3.725], [8.146, 8.824, 2.942], [3.302, 13.493, 10.625], [12.273, 2.765, 3.758]], "Si": [[10.648, 1.546, 4.831], [0.37, 11.051, 1.372], [12.951, 12.316, 9.696], [10.873, 9.053, 8.933], [11.327, 4.364, 2.464], [5.019, 8.114, 10.922], [13.902, 4.508, 9.898], [3.208, 3.914, 6.178], [4.172, 0.613, 12.391], [2.962, 8.627, 8.162], [12.901, 13.471, 6.628], [0.753, 4.261, 2.399], [10.63, 5.667, 10.056], [6.064, 7.875, 2.868], [3.38, 10.114, 2.322], [2.033, 6.776, 10.852], [9.6, 4.876, 13.454], [2.737, 2.578, 1.001], [4.757, 10.289, 5.54], [11.498, 11.875, 0.298], [8.839, 6.743, 2.245]]}}, "structure_relaxed_by_dft": {"cubic_cell_side_angstrom": 14.088, "positions_angstrom": {"As": [[13.855, 9.289, 14.036], [1.79, 5.463, 8.907], [8.307, 1.943, 8.333], [0.496, 4.844, 4.759], [4.772, 11.654, 10.413], [6.575, 2.245, 1.809], [7.788, 1.47, 12.23], [12.585, 0.317, 12.234], [5.972, 4.399, 0.627], [3.254, 3.542, 8.542], [8.629, 4.092, 7.119], [6.813, 5.627, 2.676], [6.438, 11.933, 12.227], [9.56, 12.164, 7.591], [1.474, 7.103, 7.131], [10.435, 13.717, 13.353], [8.591, 2.568, 4.744], [13.959, 12.253, 11.893], [9.766, 12.481, 11.32], [6.356, 4.987, 6.72], [7.316, 7.218, 13.55], [8.302, 8.849, 7.025], [13.997, 10.001, 3.483], [12.312, 10.506, 12.558], [3.624, 9.885, 11.74], [5.391, 1.22, 6.268], [7.4, 4.865, 12.76], [7.837, 0.724, 6.172], [8.804, 10.284, 9.042], [12.399, 8.776, 1.933], [8.35, 11.014, 5.738], [1.81, 9.078, 10.261], [5.551, 4.218, 8.925], [5.287, 13.254, 13.957], [11.69, 11.34, 6.588], [12.237, 12.647, 3.304], [11.27, 14.048, 10.097], [9.757, 7.182, 0.087], [12.812, 10.335, 8.534], [5.862, 1.794, 8.654], [5.292, 3.399, 5.174], [2.659, 6.022, 5.263], [7.366, 0.372, 0.317], [13.319, 13.162, 1.159], [10.832, 10.647, 2.18], [7.625, 13.572, 10.77]], "Se": [[6.255, 11.397, 6.915], [0.41, 13.413, 8.293], [5.253, 8.138, 5.03], [4.305, 1.445, 2.215], [10.382, 5.976, 3.786], [5.582, 2.335, 11.892], [2.743, 4.865, 1.344], [4.013, 6.318, 12.001], [2.868, 10.483, 6.845], [10.59, 7.968, 7.01], [8.566, 5.538, 9.281], [0.1, 2.34, 10.075], [11.572, 1.235, 6.966], [9.971, 3.297, 1.046], [0.809, 2.034, 2.03], [14.038, 13.607, 4.699], [5.11, 7.907, 8.675], [7.286, 8.285, 11.377], [13.139, 5.326, 1.316], [4.864, 8.861, 1.188], [2.318, 1.875, 12.944], [0.227, 5.827, 11.883], [1.908, 8.669, 3.143], [2.512, 11.747, 0.958], [1.285, 2.746, 5.671], [11.067, 4.215, 11.832], [10.18, 13.907, 3.595], [12.255, 5.143, 8.531], [11.064, 7.784, 10.9], [4.447, 11.658, 3.782], [8.212, 8.859, 2.98], [3.247, 13.5, 10.715], [12.329, 2.85, 3.844]], "Si": [[10.701, 1.618, 4.887], [0.372, 11.075, 1.378], [12.98, 12.4, 9.73], [10.847, 9.085, 8.992], [11.392, 4.397, 2.472], [5.03, 8.129, 10.976], [13.949, 4.463, 9.967], [3.197, 3.897, 6.204], [4.173, 0.623, 12.429], [2.984, 8.626, 8.207], [12.896, 13.433, 6.664], [0.806, 4.285, 2.425], [10.674, 5.677, 10.062], [6.105, 7.933, 2.878], [3.41, 10.195, 2.358], [2.052, 6.754, 10.9], [9.652, 4.892, 13.496], [2.756, 2.573, 0.99], [4.78, 10.322, 5.566], [11.533, 11.877, 0.242], [8.863, 6.772, 2.262]]}}, "run_times": ["melt and quench on a learned NEP in LAMMPS, and an anneal on PET-MAD-S 1.6, 6 runs (100 atoms): 1,074 to 1,127 s each on 4 vCPUs (AMD EPYC).", "r²SCAN+rVV10 relaxation in VASP, 6 runs (100 atoms): 412 to 1,385 s each on 16 vCPUs (AMD EPYC, Intel Xeon).", "r²SCAN response to a field in VASP, 3 runs (100 atoms): 1,486 to 1,634 s each on 16 vCPUs (AMD EPYC).", "r²SCAN+rVV10 force constants in VASP, 3 runs (100 atoms): 482 to 1,455 s each on 16 vCPUs (AMD EPYC, Intel Xeon).", "r²SCAN+rVV10 elastic constants in VASP, 6 runs (100 atoms): 608 to 1,272 s each on 16 vCPUs (AMD EPYC, Intel Xeon).", "HSE06 levels in VASP, 4 runs (100 atoms): 117 to 219 s each on 16 vCPUs (AMD EPYC, Intel Xeon).", "r²SCAN optical spectrum in VASP, 4 runs (100 atoms): 376 to 679 s each on 16 vCPUs (AMD EPYC, Intel Xeon).", "r²SCAN response to a field in VASP, with no result: 5,799 s on 16 vCPUs (AMD EPYC)."]}